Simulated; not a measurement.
{"formula": "Sn4SI6", "space_group": "C2/m", "property": "Bader charges", "method": {"name": "r²SCAN+rVV10, with Bader's analysis of the density", "program": "our DFT code", "known_error": "In our tests on over 100 crystals, our DFT code's and VASP's mean charges of an element differed by 0.01 e in the median, and by about 0.3 e at most, in perchlorates, where our DFT code's match a calculation with all the electrons."}, "notes": ["Sites are numbered by element in the order of the structure's list, and are given only where an element's atoms differ by 0.05 e or more.", "A Bader charge is not an oxidation state: in a salt it's usually smaller, and in an alloy it also counts how the atoms share the space.", "Our own script averages the atoms' charges, and gives any maximum of the density on a bond between two like atoms of a non-metal or metalloid to those atoms.", "The values leave out spin–orbit coupling.", "The remaining notes are on the crystal's structure and ground state.", "The gap of a halide in r²SCAN+rVV10 is typically 25 to 35% too narrow, by our tests.", "With spin–orbit coupling a gap in r²SCAN+rVV10 is usually too narrow, so it needn't be nearer the real one than the gap without."], "caution": "The crystal's structure or ground state is in some doubt; see the notes after the results.", "values": {"mean_charges_e": {"Sn": 1.01, "S": -1.01, "I": -0.5}, "charges_of_unlike_sites_e": {"Sn1": 0.98, "Sn2": 1.06, "Sn3": 1.02, "Sn4": 0.99, "I1": -0.48, "I2": -0.49, "I3": -0.53, "I4": -0.46, "I5": -0.53, "I6": -0.54}, "mean_basin_volumes_Å3": {"Sn": 25.4, "S": 25.8, "I": 44.5}}, "structure": {"cell": {"a": 14.187, "b": 4.409, "c": 25.246, "beta": 93.5}, "sites": [["Sn", "4i", 0.0359, 0, 0.2161], ["Sn", "4i", 0.1306, 0, 0.4834], ["Sn", "4i", 0.2048, 0, 0.6457], ["Sn", "4i", 0.2783, 0, 0.084], ["S", "4i", 0.2768, 0, 0.5518], ["I", "4i", 0.0611, 0, 0.899], ["I", "4i", 0.1377, 0, 0.3347], ["I", "4i", 0.3197, 0, 0.8179], ["I", "4i", 0.3568, 0, 0.9744], ["I", "4i", 0.3979, 0, 0.2519], ["I", "4i", 0.4307, 0, 0.4176]], "relaxed_in": "r²SCAN+rVV10", "starting_structure": "a measured one from the Crystallography Open Database"}, "ground_state": {"method": "r²SCAN+rVV10", "program": "our DFT code", "energy_above_hull_meV_per_atom": 4, "magnetic_order": "none"}, "notes_on_the_results": {"notes": ["The remaining notes are on the crystal's structure and ground state.", "The ground state's band edges weren't searched for again with spin–orbit coupling, so its gap with that may be too wide."]}, "run_times": {"this_property": ["Our DFT code, r²SCAN+rVV10 single point with Bader charges (22 atoms, 48 k-points): 27 s on 16 vCPUs (AMD EPYC)."]}}